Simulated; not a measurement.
{"formula": "YHf2F11", "space_group": "Ibam", "property": "effective masses", "method": {"name": "r²SCAN without spin–orbit coupling or phonons, as the bare bands' conductivity masses, averaged over each edge's carriers at 300 K", "program": "The DFT code and BoltzTraP2 26.3.1", "known_error": "We have no test on bands as narrow as its holes', whose masses depend strongly on the functional, and whose real carriers often hop as small polarons, while in our tests the electrons' masses of 12 semiconductors were 8% off HSE06's."}, "notes": ["A carrier's mass is the harmonic mean over directions.", "The distance to the next band is the least at one k-point, among the states within 0.1 eV of the edge.", "Coordinates of k are in the reciprocal axes of the conventional cell.", "The remaining notes are on the crystal's structure and ground state.", "The gap of a halide in r²SCAN is typically 25 to 35% too narrow, by our tests."], "structure": {"cell": {"a": 7.698, "b": 9.872, "c": 10.589}, "sites": [["Y", "4a", 0, 0, 0.25], ["Hf", "8j", 0.1365, 0.3186, 0], ["F", "4d", 0.5, 0, 0], ["F", "8j", 0.129, 0.7176, 0], ["F", "16k", 0.1011, 0.1814, 0.1399], ["F", "16k", 0.2297, 0.0751, 0.3675]], "relaxed_in": "r²SCAN", "starting_structure": "a calculated one from the Alexandria database"}, "values": {"electron_mass_mₑ": 1.3, "electron_masses_by_direction_mₑ": {"along b": 1.1, "along a": 1.4, "along c": 1.6}, "electron_density_of_states_mass_mₑ": 1.3, "effective_density_of_conduction_states_at_300_K_per_cm3": 3.7e+19, "conduction_bottom_at": "Γ", "distance_to_the_next_conduction_band_eV": 0.02, "hole_mass_mₑ": 9.0, "hole_masses_by_direction_mₑ": {"along a": 7.3, "along b": 9.3, "along c": 11}, "hole_density_of_states_mass_mₑ": 10, "effective_density_of_valence_states_at_300_K_per_cm3": 7.9e+20, "valence_top_at": "near k = (0.67, 0, 0)", "distance_to_the_next_valence_band_eV": 0.0}, "ground_state": {"method": "r²SCAN", "program": "dft", "energy_above_hull_meV_per_atom": 7, "magnetic_order": "none"}, "run_times": {"this_property": ["r²SCAN single point with band energies, 5 runs (28 atoms, 3×3×3 k-mesh): from 14 s (bands at 33 k-points) to 66 s (bands at 320 k-points) on 16 vCPUs (AMD EPYC), summing to 3.0 min.", "r²SCAN single point with band energies (28 atoms, 3×3×3 k-mesh, bands at 1 k-point): 15 s on 4 vCPUs (AMD EPYC).", "BoltzTraP2, band interpolation and Boltzmann transport (28 atoms, 15 bands, 309 irreducible k-points): 8 s on 4 vCPUs (AMD EPYC).", "Together these used 49 vCPU-minutes."]}}